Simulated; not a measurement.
{"formula": "TmWC2", "space_group": "Pnma", "property": "Bader charges", "method": {"name": "r²SCAN, with Bader's analysis of the density", "program": "our DFT code", "known_error": "In our tests on ten compounds of lanthanides with 4f in the core, our DFT code's charge on the lanthanide was 0.03 to 0.08 e higher than VASP's, and no other element's differed by more."}, "notes": ["Sites are numbered by element in the order of the structure's list, and are given only where an element's atoms differ by 0.05 e or more.", "A Bader charge is not an oxidation state: in a salt it's usually smaller, and in an alloy it also counts how the atoms share the space.", "Our own script averages the atoms' charges, and gives any maximum of the density on a bond between two like atoms of a non-metal or metalloid to those atoms.", "Electrons between the atoms, as in an electride, count as an atom's unless the density has a maximum there.", "The values leave out spin–orbit coupling.", "The remaining notes are on the crystal's structure and ground state.", "Tm is calculated as trivalent, with its 4f electrons held in the core, so their moment and levels are left out. Its PAW file is pslibrary's, regenerated with an added f projector that was set by agreement with VASP.", "The ground state's values with spin–orbit coupling are our DFT code's without it, plus the changes that VASP finds in r²SCAN, since our DFT code can't add it with our PAW files that hold 4f electrons in the core."], "values": {"mean_charges_e": {"Tm": 1.78, "W": 1.6, "C": -1.69}, "charges_of_unlike_sites_e": {"C1": -1.65, "C2": -1.73}, "mean_basin_volumes_Å3": {"Tm": 12.6, "W": 12.7, "C": 12.5}}, "structure": {"cell": {"a": 5.663, "b": 3.321, "c": 10.703}, "sites": [["Tm", "4c", 0.0866, 0.25, 0.1372], ["W", "4c", 0.4004, 0.25, 0.8892], ["C", "4c", 0.1583, 0.25, 0.753], ["C", "4c", 0.2281, 0.25, 0.4857]], "relaxed_in": "r²SCAN", "starting_structure": "a calculated one from the Materials Project"}, "ground_state": {"method": "r²SCAN", "program": "our DFT code", "energy_above_hull_meV_per_atom": 0, "magnetic_order_without_4f_moments": "none"}, "run_times": {"this_property": ["Our DFT code, r²SCAN single point with Bader charges (16 atoms, 462 k-points): 20 s on 16 vCPUs (AMD EPYC)."]}}